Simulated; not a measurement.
{"formula": "ScHfPdAu", "space_group": "F-43m", "property": "Mössbauer parameters", "of": {"nucleus": "197Au"}, "method": {"name": "r²SCAN", "program": "dft", "known_error": "In our tests on ten salts, and no alloy, its splittings missed the measured ones by 0.4 mm/s on average, and by as much where they were small."}, "notes": ["The parameters are for atoms at rest. They are calculated with harder PAW data than usual. Velocities are for the γ ray of 77.3 keV.", "The line was fitted to shifts from −1.47 to +2.45 mm/s, so one outside that range may be further off.", "The values leave out spin–orbit coupling."], "values": {"sites": {"Au": {"isomer_shift_mm_per_s": null, "quadrupole_splitting_mm_per_s": 0}}}, "structure": {"cell": {"a": 6.69}, "sites": [["Sc", "4a", 0, 0, 0], ["Hf", "4b", 0.5, 0.5, 0.5], ["Pd", "4c", 0.25, 0.25, 0.25], ["Au", "4d", 0.75, 0.75, 0.75]], "relaxed_in": "r²SCAN", "starting_structure": "a calculated one from the Alexandria database"}, "ground_state": {"method": "r²SCAN", "program": "dft", "energy_above_hull_meV_per_atom": 91, "magnetic_order": "none"}, "notes_on_the_results": {"notes": ["At Au the isomer shift comes out as +5.94 mm/s.", "By Löwdin's projections, Au's d orbitals hold 9.51 electrons. These counts move charge from anions to cations, so they compare only between sites with like neighbours, and to about 0.03 electron.", "The isomer shift is against a source in Pt, from the density at the nucleus by a straight line that is fitted to the measured shifts of 12 sites. It misses those by nearly a fifth of their range, so the shift isn't given as a value."]}, "run_times": {"this_property": ["r²SCAN single point with electric field gradients, 2 runs (4 atoms, 800 eV cutoff): 39 s (17×17×17 k-mesh) and 90 s (24×24×24 k-mesh) on 4 vCPUs (AMD EPYC).", "r²SCAN single point (4 atoms, 14×14×14 k-mesh): 15 s on 4 vCPUs (AMD EPYC).", "Together these used 9.6 vCPU-minutes."]}}